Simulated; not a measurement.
{"formula": "Ba4Bi3SbO12", "space_group": "C2/m", "property": "Mössbauer parameters", "of": {"nucleus": "121Sb"}, "method": {"name": "r²SCAN", "program": "dft", "known_error": "In our tests its isomer shifts missed 16 measured ones by 0.5 mm/s on average, and its quadrupole couplings missed 83 measured ones of various elements, three of them Sb's, by 10% in the median."}, "notes": ["The parameters are for atoms at rest. Velocities are for the γ ray of 37.13 keV. The coupling is eQVzz, for the ground level's tabulated quadrupole moment Q of −543 mb (Stone, IAEA, INDC(NDS)-0833, 2021).", "The isomer shift is against InSb, from the density at the nucleus by a straight line that is fitted to the measured shifts of 16 sites. In our tests that line put InSb itself at +0.47 mm/s, and not at zero. How well it ranks similar crystals hasn't been tested.", "Spin–orbit coupling is left out, which can move the gradients at and beside Bi and Sb. In our tests it moved some heavy elements' by next to nothing, and Bi's in Bi₂Se₃ by over half."], "values": {"sites": {"Sb": {"isomer_shift_mm_per_s": 7.32, "quadrupole_coupling_mm_per_s": 0.46, "Vzz_1e21_V_per_m2": -1.06, "asymmetry": 0.06, "Vzz_axis": "towards a neighbouring O"}}}, "structure": {"cell": {"a": 10.55, "b": 6.095, "c": 10.618, "beta": 108.92}, "sites": [["Ba", "4i", 0.1297, 0, 0.3831], ["Ba", "4i", 0.3763, 0, 0.1275], ["Bi", "2a", 0, 0, 0], ["Bi", "4i", 0.2473, 0, 0.7482], ["Sb", "2d", 0, 0.5, 0.5], ["O", "4i", 0.0832, 0, 0.843], ["O", "4i", 0.4129, 0, 0.6421], ["O", "8j", 0.1295, 0.2682, 0.5986], ["O", "8j", 0.139, 0.2436, 0.1005]], "relaxed_in": "r²SCAN", "starting_structure": "a guess, made by putting other elements into another crystal's structure, and relaxing or resizing it with learned potentials"}, "ground_state": {"method": "r²SCAN", "program": "dft", "energy_above_hull_meV_per_atom": 2, "magnetic_order": "none"}, "notes_on_the_results": {"notes": ["By Löwdin's projections, Sb's valence shell holds 0.99 s and 1.80 p electrons, of which the p orbital along the axis of Vzz holds 0.60 electrons, and the two across it 0.60 each on average. These counts move charge from anions to cations, so they compare only between sites with like neighbours, and to about 0.03 electron. In our tests an imbalance of under 0.2 electron followed the gradient poorly. In a few test crystals an s electron was worth about −19 mm/s of shift, and a p electron +1.", "The remaining notes are on the crystal's structure and ground state.", "At its size, the gap in r²SCAN is typically 20 to 40% too narrow, by our tests, and can be under half the real one."]}, "run_times": {"this_property": ["r²SCAN single point with electric field gradients (20 atoms, 108 k-points): 8 s on 16 vCPUs (AMD EPYC).", "r²SCAN single point (20 atoms, 108 k-points): 11 s on 16 vCPUs (AMD EPYC).", "Together these used 5.1 vCPU-minutes."]}}